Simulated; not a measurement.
{"formula": "Ba2Cu3O4Cl2", "space_group": "I4/mmm", "property": "relaxed structure and ground state", "method": {"name": "AM05", "program": "VASP 6.6.1", "in_general": "The crystal is relaxed with density functional theory in VASP, a plane-wave PAW code, using AM05, a GGA functional, with spin. DFT starts from a learned potential's guess (PET-MAD or PET-OMat) where that lies near the starting structure, and from the starting structure too where the guess goes far. A few collinear magnetic orders are tried wherever a moment survives, and the relaxation keeps the starting symmetry unless such an order lowers it. All this is at 0 K, for perfectly ordered crystals, without zero-point energy, spin–orbit coupling, a Hubbard U or long-range dispersion forces. VASP gives the energies, forces and stresses, and our own optimiser moves the atoms and the cell, with the stress corrected for the finite cutoff.", "caveats": ["The ground state's runs didn't search the filling of the open d or f shell, so a state of lower energy, perhaps with a gap, may have been missed."]}, "values": {"volume_Å3_per_atom": 19.45, "density_g_per_cm3": 4.66, "band_gap_eV": 0.0, "magnetic_order": "ferromagnetic", "net_spin_moment_μB_per_formula_unit": 0.47, "largest_atomic_spin_moment_μB": 0.23}, "structure": {"cell": {"a": 5.478, "c": 14.257}, "sites": [["Ba", "4e", 0, 0, 0.3624], ["Cu", "2a", 0, 0, 0], ["Cu", "4c", 0, 0.5, 0], ["O", "8h", 0.2442, 0.2442, 0], ["Cl", "4d", 0, 0.5, 0.25]], "relaxed_in": "AM05", "starting_structure": "a measured one from the Crystallography Open Database", "before_relaxation": {"space_group": "I4/mmm", "cell": {"a": 5.517, "c": 13.808}, "sites": [["Ba", "4e", 0, 0, 0.36], ["Cu", "2a", 0, 0, 0], ["Cu", "4c", 0, 0.5, 0], ["O", "8h", 0.25, 0.25, 0], ["Cl", "4d", 0, 0.5, 0.25]]}}, "measured": ["Measured at an unlisted temperature: a = 5.517 Å and c = 13.808 Å (Kipka and Müller-Buschbaum, Zeitschrift für anorganische und allgemeine Chemie, 1976; COD 2002172). The relaxed volume is 1.8% larger. In the measured cell, the relaxed fractional coordinates put every atom within 0.05 Å of its measured place. One Cu atom's 4 nearest O in the measured crystal lie at a mean of 1.95 Å, and in the relaxed one the same atoms lie at a mean of 1.89 Å. Either the calculation or the measurement may be at fault, since published coordinates are often much less sure than the cell."], "notes_on_the_results": {"notes": ["Relaxed Ba₂Cu₃O₄Cl₂: space group I4/mmm, 11 atoms in the primitive cell, 19.45 Å³ per atom, 4.66 g/cm³", "Neighbours: Ba has 4 O at 2.79 Å and 4 Cl at 3.17 Å. Cu1 has 4 O at 1.89 Å [CuO₄ square]. Cu2 has 4 O at 1.94 Å [CuO₄ square]. O has 3 Cu (1 at 1.89 and 2 at 1.94 Å) and 2 Ba at 2.79 Å. Cl has 4 Ba at 3.17 Å. The shortest Cu–Cu distance is 2.74 Å, Ba–Cu 3.37 Å and Ba–Ba 3.92 Å.", "Elemental O couldn't be calculated in AM05, so there is no formation energy.", "Elemental Cl couldn't be calculated in AM05, so there is no formation energy.", "Magnetism: undecided, since the lowest states are too close to rank with confidence. One has opposed spins and no net moment, and the results here are for another, which is ferromagnetic, with a net moment of 0.47 μB per formula unit (μ₀M = 0.025 T). The moments within atomic spheres, whose radii are about 0.4 of each atom's shortest bond and so grow with it, are Cu1 0.23, O 0.04 μB.", "No state is clearly lower than this one, of those found from 11 collinear starts. On the structure relaxed from parallel spins, rougher runs with fewer k-points give the states these energies in meV per magnetic atom, by the share of Cu1–Cu1 pairs that are opposed: none at 5.48 Å and all at 8.11 Å (0.4 μB on Cu), −2.8; parallel, 0; all at 5.48 Å and half at 8.11 Å, +0.4; no moments, +19.3. With each relaxed and with the full k-points, the best other state lies 4.8 meV per magnetic atom lower. That is within these runs' error, and here parallel spins are shown. The atoms that count as magnetic here are 1/3 of the Cu.", "Band gap (AM05): none, so it is a metal. The density of states at the Fermi level, averaged over about 0.1 eV, is 0.32 per eV per atom. Its spin polarisation is 17%, in favour of the majority spin."]}, "run_times": {"this_calculation": ["VASP, AM05 single point, 15 runs (11 atoms): from 43 s (36 k-points, spin-polarised, light settings) to 15 min (75 k-points, spin-polarised, light settings) on 16 vCPUs, summing to 49 min.", "VASP, AM05 single point, 4 runs (22 atoms, spin-polarised): from 1.7 min to 36 min (both of those: 32 k-points, light settings) on 32 vCPUs, summing to 46 min.", "The learned potential PET-OMat, finite-difference Hessian to precondition DFT's relaxation, 2 runs: 9 s (22 atoms) and 12 s (11 atoms) on 4 vCPUs (Intel Xeon).", "VASP, AM05 relaxation (11 atoms, 147 k-points, spin-polarised, 3 steps): 4.3 min on 16 vCPUs (Intel Xeon).", "VASP, AM05 relaxation (22 atoms, 100 k-points, spin-polarised, 4 steps): 17 min on 32 vCPUs (AMD EPYC).", "VASP, AM05 single point with band energies (11 atoms, 200 k-points, bands at 60 k-points, spin-polarised): 4.3 min on 16 vCPUs (AMD EPYC).", "Together these used 49 vCPU-hours."]}}